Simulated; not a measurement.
{"formula": "CsZn2NpCl8", "space_group": "R-3", "property": "magnetic ground state among collinear orders", "method": {"name": "r²SCAN+rVV10", "program": "dft", "known_error": "On compounds of Ce, Yb and the actinides in our tests, it told rightly whether a magnet has a net moment or is an antiferromagnet in 29 of 41, and gave moments to 30 of 43 that have no magnetic order."}, "notes": ["The moments are spins alone, and a site's is that within a sphere whose radius is about 0.4 of its atom's shortest bond.", "The values with spin–orbit coupling rest on a further run, with no atom moved and the spins started along c. All the others leave it out. A small change in an actinide's spin doesn't show that the coupling matters little.", "A partly filled 5f shell has several states in r²SCAN, and a calculation can end in one that is up to 0.1 eV per atom above the lowest, with another gap and another ranking of the magnetic orders.", "The moments on neptunium are the spins alone, without the orbital moment, which opposes the spin and is usually as large or larger. The real moments on neptunium, and their order, may be quite different, or they may vanish.", "r²SCAN puts the filled 5f levels of neptunium too high and the empty ones too low, so the real gap may be much wider than r²SCAN's, as it was by 1.5 to 2 eV in our tests of three dioxides."], "caution": "Some of these results are doubtful; see the notes after them.", "values": {"magnetic_order": "ferromagnetic", "kind_of_order_is_decided_in_this_method": false, "net_moment_μB_per_formula_unit": 4.0, "magnetisation_T": 0.14, "site_moments_μB": {"Np": 3.7}, "with_spin_orbit": {"sizes_of_spin_moments_μB": {"Np": 3.56}, "net_spin_moment_μB_per_formula_unit": 3.88}, "without_it_on_the_same_k_points": {"sizes_of_spin_moments_μB": {"Np": 3.7}, "net_spin_moment_μB_per_formula_unit": 4.0}, "list_of_orders": [{"order": "parallel spins", "energy_meV_per_magnetic_atom": 0}, {"order": "spins opposed in 2/3 of the Np–Np pairs at 6.40 Å and 1/3 at 10.08 Å", "energy_meV_per_magnetic_atom": 0.1}, {"order": "spins opposed in none of the Np–Np pairs at 6.40 Å and all at 10.08 Å", "energy_meV_per_magnetic_atom": 0.1}, {"order": "spins opposed in 2/3 of the Np–Np pairs at 6.40 Å and 2/3 at 10.08 Å", "energy_meV_per_magnetic_atom": 0.2}]}, "structure": {"cell": {"a": 6.405, "c": 28.137}, "sites": [["Cs", "3a", 0, 0, 0], ["Zn", "6c", 0, 0, 0.2557], ["Np", "3b", 0, 0, 0.5], ["Cl", "6c", 0, 0, 0.3332], ["Cl", "18f", 0.0167, 0.3398, 0.7756]], "relaxed_in": "r²SCAN+rVV10", "starting_structure": "a calculated one from the Alexandria database"}, "ground_state": {"method": "r²SCAN+rVV10", "program": "dft", "energy_above_hull_meV_per_atom": 51}, "notes_on_the_results": {"notes": ["By their coarse meshes of k-points, the list's energies can be several meV off.", "The lowest orders that were compared lie within 1 meV per magnetic atom of each other, so in this method the crystal would order only below about 10 K, if at all, unless other pairs of spins couple more strongly.", "The crystal's relaxation moved far from the starting structure.", "The magnetic order is undecided, since the lowest states are too close to rank with confidence. One of them has opposed spins and no net moment, and the values are for another.", "This is the lowest state found from seven collinear starts. The list's distances and energies, per Np, are from rougher runs with fewer k-points, on the structure relaxed from parallel spins. With the full k-points, and relaxed only where that promised a gain, the best other state lies within 0.1 meV per Np of it."]}}